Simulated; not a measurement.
{"material": "amorphous Hf₁O₁.₂₂N₀.₅₂ on 4H-SiC", "family": "amorphous insulators on GaN and silicon carbide", "design": {"channel": "4H-SiC", "host": "Hf", "guest": "Hf", "share": 0.2, "nitrogen": 0.3}, "what": "one periodic stack of amorphous Hf₁O₁.₂₂N₀.₅₂ and 4H-SiC(0001), with two interfaces", "formula": "Hf36C120H24N22O51Si120", "method": "Quenched from the melt with the learned potential PET-MAD, and partly relaxed in r²SCAN with the channel's inner planes held. The barriers use this stack's line-up, HSE06 edges for the channel, and dielectric-dependent PBE0 edges for the vibrating glass. The channel is two mirrored halves, whose backs are capped with hydrogen and face each other across a gap.", "check_against_measurements": {"summary": "Barriers for holes were compared with 18 photoemission values from three groups, mostly of simple oxides on GaN. A change of insulator within one group's values was 0.63 eV off, against 1.03 eV for predicting no change, but among the metal oxides alone it was hardly better than predicting no change. Barriers for electrons failed the same check (1.6 eV off, no better than no change), and oxynitrides, the interface's own dipole and the other properties are unchecked.", "properties": {"barrier for holes": {"bar": "missed, with an error in a change of 0.63 eV, where 0.5 was allowed and predicting no change gives 1.03", "least_change_taken_as_resolved": "0.65 eV"}}, "failed": {"barrier for electrons": "an error in a change of 1.63 eV, against a bar of 0.50 and 1.60 for predicting no change"}}, "known_limit": "Against 12 measured cases on GaN and SiC, ten of this method's conduction edges were within about 0.8 eV, as often high as low. MgO's was about 3 eV too low, and that of an oxide of Al and Ti 1.5 eV too high. So a change in the barrier for electrons between insulators was no better than predicting none.", "caveats": ["By our own rule, a cell is partly crystallised if its cations' strongest Bragg peak is over half a perfect crystal's. Glassy ones have 0.15 to 0.4 of it, and some lie between.", "The hybrid's gaps of these glasses can miss those of real films by about 2 eV either way. Silica's is 9.9 eV against a measured 8.9 (Afanas'ev and Stesmans, 2000), and MgO's barriers on GaN are 2.3 eV for holes and 0.1 for electrons, against a measured 1.2 and 2.8 (Supardan and colleagues, 2019)."], "against_photoemission": "This very pair wasn't compared. In the check's HfO₂ on 4H-SiC, the insulator's conduction edge over the channel's valence edge is 0.23 eV above one group's measured value, and the barrier for holes is 0.57 eV above one group's measured value. Nitrogen moves the valence edge, and this design may miss by another amount.", "quench_ps": 13.8, "partly_crystallised": false, "strongest_bragg_peak_of_the_cations": 0.443, "barriers_ev": {"electrons": -0.321, "holes": 1.496}, "r2scan_gap_at_one_k_point_ev": 1.74, "largest_force_left_ev_angstrom": 0.06, "structure_from_learned_potential": {"lattice_angstrom": [[9.228, 5.328, 0.0], [-9.228, 5.328, 0.0], [0.0, 0.0, 43.91]], "sites_fractional": [["Si", 0.9946, 0.4986, 0.6248], ["Si", 0.1635, 0.8324, 0.6217], ["Si", 0.9977, 0.9971, 0.6237], ["Si", 0.1628, 0.329, 0.6231], ["Si", 0.324, 0.6642, 0.6219], ["Si", 0.3329, 0.166, 0.6242], ["Si", 0.4947, 0.5007, 0.6267], ["Si", 0.6567, 0.8282, 0.6256], ["Si", 0.4946, 0.9976, 0.6238], ["Si", 0.6639, 0.3329, 0.6255], ["Si", 0.8304, 0.665, 0.6242], ["Si", 0.8304, 0.1624, 0.6252], ["C", 0.1591, 0.6635, 0.6085], ["C", 0.3321, 0.0011, 0.6091], ["C", 0.1652, 0.1636, 0.6098], ["C", 0.3291, 0.4975, 0.6099], ["C", 0.4948, 0.8318, 0.6095], ["C", 0.4977, 0.3344, 0.611], ["C", 0.6623, 0.6647, 0.611], ["C", 0.8285, 0.9952, 0.6107], ["C", 0.6641, 0.1649, 0.6107], ["C", 0.8289, 0.4977, 0.61], ["C", 0.9957, 0.8316, 0.6093], ["C", 0.9964, 0.3309, 0.6102], ["Si", 0.1649, 0.6656, 0.5662], ["Si", 0.3337, 0.0008, 0.5664], ["Si", 0.1665, 0.166, 0.5666], ["Si", 0.3329, 0.4993, 0.5668], ["Si", 0.4996, 0.8335, 0.5667], ["Si", 0.4999, 0.334, 0.5675], ["Si", 0.6656, 0.6661, 0.5675], ["Si", 0.8322, 0.9989, 0.5673], ["Si", 0.6664, 0.1666, 0.5673], ["Si", 0.8323, 0.4994, 0.5671], ["Si", 0.9987, 0.8329, 0.5665], ["Si", 0.9992, 0.333, 0.567], ["C", 0.1667, 0.5, 0.5525], ["C", 0.3333, 0.8333, 0.5525], ["C", 0.1667, 1.0, 0.5525], ["C", 0.3333, 0.3333, 0.5525], ["C", 0.5, 0.6667, 0.5525], ["C", 0.5, 0.1667, 0.5525], ["C", 0.6667, 0.5, 0.5525], ["C", 0.8333, 0.8333, 0.5525], ["C", 0.6667, 1.0, 0.5525], ["C", 0.8333, 0.3333, 0.5525], ["C", 0.0, 0.6667, 0.5525], ["C", 0.0, 0.1667, 0.5525], ["Si", 0.1667, 0.5, 0.5094], ["Si", 0.3333, 0.8333, 0.5094], ["Si", 0.1667, 1.0, 0.5094], ["Si", 0.3333, 0.3333, 0.5094], ["Si", 0.5, 0.6667, 0.5094], ["Si", 0.5, 0.1667, 0.5094], ["Si", 0.6667, 0.5, 0.5094], ["Si", 0.8333, 0.8333, 0.5094], ["Si", 0.6667, 1.0, 0.5094], ["Si", 0.8333, 0.3333, 0.5094], ["Si", 0.0, 0.6667, 0.5094], ["Si", 0.0, 0.1667, 0.5094], ["C", 0.1667, 0.6667, 0.4951], ["C", 0.3333, 0.0, 0.4951], ["C", 0.1667, 0.1667, 0.4951], ["C", 0.3333, 0.5, 0.4951], ["C", 0.5, 0.8333, 0.4951], ["C", 0.5, 0.3333, 0.4951], ["C", 0.6667, 0.6667, 0.4951], ["C", 0.8333, 0.0, 0.4951], ["C", 0.6667, 0.1667, 0.4951], ["C", 0.8333, 0.5, 0.4951], ["C", 0.0, 0.8333, 0.4951], ["C", 0.0, 0.3333, 0.4951], ["Si", 0.1667, 0.6667, 0.4521], ["Si", 0.3333, 0.0, 0.4521], ["Si", 0.1667, 0.1667, 0.4521], ["Si", 0.3333, 0.5, 0.4521], ["Si", 0.5, 0.8333, 0.4521], ["Si", 0.5, 0.3333, 0.4521], ["Si", 0.6667, 0.6667, 0.4521], ["Si", 0.8333, 0.0, 0.4521], ["Si", 0.6667, 0.1667, 0.4521], ["Si", 0.8333, 0.5, 0.4521], ["Si", 0.0, 0.8333, 0.4521], ["Si", 0.0, 0.3333, 0.4521], ["C", 1.0, 0.5, 0.4379], ["C", 0.1667, 0.8333, 0.4379], ["C", 0.0, 0.0, 0.4379], ["C", 0.1667, 0.3333, 0.4379], ["C", 0.3333, 0.6667, 0.4379], ["C", 0.3333, 0.1667, 0.4379], ["C", 0.5, 0.5, 0.4379], ["C", 0.6667, 0.8333, 0.4379], ["C", 0.5, 1.0, 0.4379], ["C", 0.6667, 0.3333, 0.4379], ["C", 0.8333, 0.6667, 0.4379], ["C", 0.8333, 0.1667, 0.4379], ["Si", 1.0, 0.5, 0.3947], ["Si", 0.1667, 0.8333, 0.3947], ["Si", 0.0, 0.0, 0.3947], ["Si", 0.1667, 0.3333, 0.3947], ["Si", 0.3333, 0.6667, 0.3947], ["Si", 0.3333, 0.1667, 0.3947], ["Si", 0.5, 0.5, 0.3947], ["Si", 0.6667, 0.8333, 0.3947], ["Si", 0.5, 1.0, 0.3947], ["Si", 0.6667, 0.3333, 0.3947], ["Si", 0.8333, 0.6667, 0.3947], ["Si", 0.8333, 0.1667, 0.3947], ["C", 0.1667, 0.6667, 0.3804], ["C", 0.3333, 0.0, 0.3804], ["C", 0.1667, 0.1667, 0.3804], ["C", 0.3333, 0.5, 0.3804], ["C", 0.5, 0.8333, 0.3804], ["C", 0.5, 0.3333, 0.3804], ["C", 0.6667, 0.6667, 0.3804], ["C", 0.8333, 0.0, 0.3804], ["C", 0.6667, 0.1667, 0.3804], ["C", 0.8333, 0.5, 0.3804], ["C", 0.0, 0.8333, 0.3804], ["C", 0.0, 0.3333, 0.3804], ["H", 0.1667, 0.6667, 0.356], ["H", 0.3333, 0.0, 0.356], ["H", 0.1667, 0.1667, 0.356], ["H", 0.3333, 0.5, 0.356], ["H", 0.5, 0.8333, 0.356], ["H", 0.5, 0.3333, 0.356], ["H", 0.6667, 0.6667, 0.356], ["H", 0.8333, 0.0, 0.356], ["H", 0.6667, 0.1667, 0.356], ["H", 0.8333, 0.5, 0.356], ["H", 0.0, 0.8333, 0.356], ["H", 0.0, 0.3333, 0.356], ["Si", 0.0043, 0.5006, 0.9995], ["Si", 0.1681, 0.8348, 0.9994], ["Si", 0.0037, 0.0055, 0.0003], ["Si", 0.1746, 0.3384, 0.9977], ["Si", 0.335, 0.6698, 0.9999], ["Si", 0.333, 0.168, 0.0002], ["Si", 0.5072, 0.503, 0.0003], ["Si", 0.6687, 0.8355, 0.9992], ["Si", 0.5011, 0.0051, 0.0003], ["Si", 0.6684, 0.3354, 0.9991], ["Si", 0.84, 0.6755, 0.9998], ["Si", 0.8378, 0.1713, 0.9978], ["C", 0.1682, 0.6679, 0.014], ["C", 0.3338, 0.0012, 0.0142], ["C", 0.1697, 0.171, 0.0142], ["C", 0.3398, 0.5049, 0.0137], ["C", 0.502, 0.8374, 0.0136], ["C", 0.5024, 0.3347, 0.014], ["C", 0.6708, 0.6706, 0.0145], ["C", 0.8342, 0.0031, 0.0136], ["C", 0.6701, 0.1704, 0.0135], ["C", 0.8362, 0.5028, 0.0128], ["C", 0.005, 0.8385, 0.0146], ["C", 0.0039, 0.3351, 0.0135], ["Si", 0.1667, 0.6665, 0.0572], ["Si", 0.3331, 1.0, 0.0572], ["Si", 0.167, 0.1676, 0.057], ["Si", 0.3343, 0.5007, 0.0569], ["Si", 0.5004, 0.834, 0.057], ["Si", 0.5005, 0.3336, 0.0572], ["Si", 0.6674, 0.6676, 0.0573], ["Si", 0.8333, 0.0007, 0.0568], ["Si", 0.6676, 0.1675, 0.0569], ["Si", 0.8337, 0.5001, 0.0567], ["Si", 0.001, 0.8343, 0.0573], ["Si", 0.0006, 0.3333, 0.0566], ["C", 0.1667, 0.5, 0.0716], ["C", 0.3333, 0.8333, 0.0716], ["C", 0.1667, 1.0, 0.0716], ["C", 0.3333, 0.3333, 0.0716], ["C", 0.5, 0.6667, 0.0716], ["C", 0.5, 0.1667, 0.0716], ["C", 0.6667, 0.5, 0.0716], ["C", 0.8333, 0.8333, 0.0716], ["C", 0.6667, 1.0, 0.0716], ["C", 0.8333, 0.3333, 0.0716], ["C", 0.0, 0.6667, 0.0716], ["C", 0.0, 0.1667, 0.0716], ["Si", 0.1667, 0.5, 0.1147], ["Si", 0.3333, 0.8333, 0.1147], ["Si", 0.1667, 1.0, 0.1147], ["Si", 0.3333, 0.3333, 0.1147], ["Si", 0.5, 0.6667, 0.1147], ["Si", 0.5, 0.1667, 0.1147], ["Si", 0.6667, 0.5, 0.1147], ["Si", 0.8333, 0.8333, 0.1147], ["Si", 0.6667, 1.0, 0.1147], ["Si", 0.8333, 0.3333, 0.1147], ["Si", 0.0, 0.6667, 0.1147], ["Si", 0.0, 0.1667, 0.1147], ["C", 0.1667, 0.6667, 0.129], ["C", 0.3333, 0.0, 0.129], ["C", 0.1667, 0.1667, 0.129], ["C", 0.3333, 0.5, 0.129], ["C", 0.5, 0.8333, 0.129], ["C", 0.5, 0.3333, 0.129], ["C", 0.6667, 0.6667, 0.129], ["C", 0.8333, 0.0, 0.129], ["C", 0.6667, 0.1667, 0.129], ["C", 0.8333, 0.5, 0.129], ["C", 0.0, 0.8333, 0.129], ["C", 0.0, 0.3333, 0.129], ["Si", 0.1667, 0.6667, 0.172], ["Si", 0.3333, 0.0, 0.172], ["Si", 0.1667, 0.1667, 0.172], ["Si", 0.3333, 0.5, 0.172], ["Si", 0.5, 0.8333, 0.172], ["Si", 0.5, 0.3333, 0.172], ["Si", 0.6667, 0.6667, 0.172], ["Si", 0.8333, 0.0, 0.172], ["Si", 0.6667, 0.1667, 0.172], ["Si", 0.8333, 0.5, 0.172], ["Si", 0.0, 0.8333, 0.172], ["Si", 0.0, 0.3333, 0.172], ["C", 1.0, 0.5, 0.1862], ["C", 0.1667, 0.8333, 0.1862], ["C", 0.0, 0.0, 0.1862], ["C", 0.1667, 0.3333, 0.1862], ["C", 0.3333, 0.6667, 0.1862], ["C", 0.3333, 0.1667, 0.1862], ["C", 0.5, 0.5, 0.1862], ["C", 0.6667, 0.8333, 0.1862], ["C", 0.5, 1.0, 0.1862], ["C", 0.6667, 0.3333, 0.1862], ["C", 0.8333, 0.6667, 0.1862], ["C", 0.8333, 0.1667, 0.1862], ["Si", 1.0, 0.5, 0.2294], ["Si", 0.1667, 0.8333, 0.2294], ["Si", 0.0, 0.0, 0.2294], ["Si", 0.1667, 0.3333, 0.2294], ["Si", 0.3333, 0.6667, 0.2294], ["Si", 0.3333, 0.1667, 0.2294], ["Si", 0.5, 0.5, 0.2294], ["Si", 0.6667, 0.8333, 0.2294], ["Si", 0.5, 1.0, 0.2294], ["Si", 0.6667, 0.3333, 0.2294], ["Si", 0.8333, 0.6667, 0.2294], ["Si", 0.8333, 0.1667, 0.2294], ["C", 0.1667, 0.6667, 0.2437], ["C", 0.3333, 0.0, 0.2437], ["C", 0.1667, 0.1667, 0.2437], ["C", 0.3333, 0.5, 0.2437], ["C", 0.5, 0.8333, 0.2437], ["C", 0.5, 0.3333, 0.2437], ["C", 0.6667, 0.6667, 0.2437], ["C", 0.8333, 0.0, 0.2437], ["C", 0.6667, 0.1667, 0.2437], ["C", 0.8333, 0.5, 0.2437], ["C", 0.0, 0.8333, 0.2437], ["C", 0.0, 0.3333, 0.2437], ["H", 0.1667, 0.6667, 0.2681], ["H", 0.3333, 0.0, 0.2681], ["H", 0.1667, 0.1667, 0.2681], ["H", 0.3333, 0.5, 0.2681], ["H", 0.5, 0.8333, 0.2681], ["H", 0.5, 0.3333, 0.2681], ["H", 0.6667, 0.6667, 0.2681], ["H", 0.8333, 0.0, 0.2681], ["H", 0.6667, 0.1667, 0.2681], ["H", 0.8333, 0.5, 0.2681], ["H", 0.0, 0.8333, 0.2681], ["H", 0.0, 0.3333, 0.2681], ["O", 0.1871, 0.0086, 0.719], ["Hf", 0.7322, 0.997, 0.8113], ["O", 0.8592, 0.9912, 0.7748], ["O", 0.6571, 0.3349, 0.9606], ["O", 0.1735, 0.1181, 0.778], ["N", 0.6363, 0.8197, 0.6649], ["Hf", 0.949, 0.0631, 0.8721], ["O", 0.5414, 0.8481, 0.788], ["O", 0.9152, 0.5873, 0.9097], ["N", 0.8374, 0.1761, 0.9581], ["Hf", 0.1453, 0.2339, 0.8128], ["O", 0.8417, 0.6662, 0.6615], ["N", 0.4837, 0.5066, 0.6663], ["Hf", 0.3397, 0.7681, 0.8102], ["O", 0.4033, 0.5016, 0.8964], ["O", 0.3462, 0.4061, 0.7898], ["N", 0.6983, 0.4892, 0.7236], ["O", 0.0827, 0.7334, 0.7112], ["O", 0.7031, 0.6161, 0.7893], ["Hf", 0.3598, 0.1542, 0.7517], ["Hf", 0.0075, 0.3468, 0.688], ["O", 0.1121, 0.6829, 0.8073], ["Hf", 0.0322, 0.3312, 0.9355], ["Hf", 0.5123, 0.9516, 0.7483], ["Hf", 0.866, 0.1628, 0.7485], ["N", 0.9873, 0.4948, 0.664], ["O", 0.2955, 0.3548, 0.8463], ["Hf", 0.8644, 0.861, 0.9346], ["O", 0.1536, 0.5312, 0.908], ["O", 0.1661, 0.8227, 0.9622], ["O", 0.965, 0.5364, 0.7554], ["O", 0.8349, 0.4559, 0.8047], ["N", 0.0002, 0.1325, 0.7173], ["Hf", 0.0035, 0.9646, 0.7484], ["N", 0.3619, 0.805, 0.7195], ["N", 0.8343, 0.8201, 0.7209], ["O", 0.1944, 0.4736, 0.7113], ["O", 0.3385, 0.675, 0.9619], ["Hf", 0.7348, 0.5252, 0.9323], ["O", 0.9984, 0.0038, 0.9633], ["O", 0.06, 0.2627, 0.8907], ["N", 0.3559, 0.9555, 0.7761], ["O", 0.3396, 0.1638, 0.9631], ["Hf", 0.4363, 0.9004, 0.8755], ["Hf", 0.1629, 0.7342, 0.7524], ["O", 0.9318, 0.1426, 0.8288], ["Hf", 0.3014, 0.9235, 0.6929], ["O", 0.2377, 0.827, 0.8966], ["Hf", 0.4722, 0.6361, 0.9378], ["Hf", 0.916, 0.6766, 0.8077], ["O", 0.0132, 0.804, 0.7709], ["O", 0.5575, 0.0664, 0.9049], ["O", 0.6954, 0.0061, 0.7203], ["Hf", 0.6621, 0.1653, 0.6888], ["Hf", 0.0391, 0.4704, 0.7944], ["O", 0.5262, 0.5112, 0.9622], ["Hf", 0.5219, 0.3723, 0.6922], ["Hf", 0.668, 0.0074, 0.9365], ["N", 0.3921, 0.6955, 0.8506], ["Hf", 0.2837, 0.4618, 0.7491], ["N", 0.3424, 0.3044, 0.7229], ["Hf", 0.8214, 0.9585, 0.6884], ["Hf", 0.1808, 0.1751, 0.6921], ["O", 0.3133, 0.6645, 0.6587], ["Hf", 0.229, 0.4842, 0.87], ["Hf", 0.4709, 0.1653, 0.9325], ["O", 0.3337, 0.1686, 0.663], ["O", 0.0138, 0.5004, 0.9611], ["O", 0.7447, 0.8754, 0.8475], ["N", 0.8378, 0.3078, 0.7199], ["O", 0.5151, 0.7954, 0.9045], ["O", 0.4846, 0.0, 0.6622], ["O", 0.0637, 0.3108, 0.7722], ["N", 0.7079, 0.1539, 0.7795], ["N", 0.6597, 0.8298, 0.9591], ["Hf", 0.6856, 0.6532, 0.7438], ["O", 0.1225, 0.079, 0.8448], ["O", 0.9786, 0.7743, 0.8458], ["Hf", 0.5245, 0.4325, 0.8089], ["O", 0.6842, 0.6718, 0.9097], ["O", 0.109, 0.4213, 0.8316], ["N", 0.8463, 0.6909, 0.9612], ["O", 0.173, 0.842, 0.6581], ["Hf", 0.4964, 0.1068, 0.8124], ["Hf", 0.5911, 0.703, 0.8704], ["N", 0.8319, 0.1555, 0.6647], ["N", 0.5339, 0.2861, 0.7794], ["O", 0.6053, 0.0368, 0.84], ["O", 0.1531, 0.3094, 0.661], ["O", 0.4893, 0.6185, 0.7328], ["N", 0.3278, 0.9349, 0.8392], ["O", 0.5903, 0.5352, 0.8502], ["O", 0.0058, 0.9323, 0.897], ["O", 0.8043, 0.9932, 0.9064], ["O", 0.0031, 0.0032, 0.6618], ["Hf", 0.4523, 0.6707, 0.6875], ["O", 0.4882, 0.2616, 0.8383], ["Hf", 0.7411, 0.3637, 0.7588], ["Hf", 0.1576, 0.9286, 0.8664], ["Hf", 0.1057, 0.6738, 0.9294], ["N", 0.4921, 0.1195, 0.7203], ["N", 0.2476, 0.6102, 0.7735], ["O", 0.5057, 0.021, 0.9622], ["O", 0.3275, 0.1273, 0.8947], ["Hf", 0.4255, 0.3254, 0.8764], ["Hf", 0.8968, 0.5778, 0.6937], ["N", 0.6575, 0.3294, 0.6652], ["O", 0.572, 0.3548, 0.9078], ["N", 0.1868, 0.3489, 0.9595]]}, "structure_after_r2scan": {"lattice_angstrom": [[9.228, 5.328, 0.0], [-9.228, 5.328, 0.0], [0.0, 0.0, 43.91]], "sites_fractional": [["Si", 0.9955, 0.4999, 0.6249], ["Si", 0.164, 0.8325, 0.622], ["Si", 0.9987, 0.9968, 0.6236], ["Si", 0.1635, 0.3287, 0.6234], ["Si", 0.325, 0.664, 0.6222], ["Si", 0.3334, 0.1657, 0.6242], ["Si", 0.4958, 0.5009, 0.6264], ["Si", 0.6576, 0.8277, 0.6254], ["Si", 0.4943, 0.9964, 0.6238], ["Si", 0.6645, 0.3325, 0.6259], ["Si", 0.8309, 0.6654, 0.6238], ["Si", 0.831, 0.1614, 0.6256], ["C", 0.1607, 0.6643, 0.6088], ["C", 0.3321, 0.0005, 0.6092], ["C", 0.1658, 0.1637, 0.6098], ["C", 0.3294, 0.4973, 0.6101], ["C", 0.4951, 0.8313, 0.6096], ["C", 0.4982, 0.334, 0.6111], ["C", 0.663, 0.6646, 0.6107], ["C", 0.8295, 0.9951, 0.6107], ["C", 0.6643, 0.1643, 0.6111], ["C", 0.8294, 0.4979, 0.61], ["C", 0.9968, 0.8316, 0.6092], ["C", 0.9972, 0.3313, 0.6107], ["Si", 0.1651, 0.6657, 0.5663], ["Si", 0.3336, 0.0006, 0.5665], ["Si", 0.1667, 0.166, 0.5667], ["Si", 0.3329, 0.4992, 0.5669], ["Si", 0.4996, 0.8333, 0.5667], ["Si", 0.5, 0.3339, 0.5674], ["Si", 0.6657, 0.666, 0.5673], ["Si", 0.8322, 0.9987, 0.5672], ["Si", 0.6664, 0.1663, 0.5674], ["Si", 0.8324, 0.4993, 0.567], ["Si", 0.999, 0.8329, 0.5665], ["Si", 0.9993, 0.3331, 0.5672], ["C", 0.1667, 0.5, 0.5525], ["C", 0.3333, 0.8333, 0.5525], ["C", 0.1667, 1.0, 0.5525], ["C", 0.3333, 0.3333, 0.5525], ["C", 0.5, 0.6667, 0.5525], ["C", 0.5, 0.1667, 0.5525], ["C", 0.6667, 0.5, 0.5525], ["C", 0.8333, 0.8333, 0.5525], ["C", 0.6667, 1.0, 0.5525], ["C", 0.8333, 0.3333, 0.5525], ["C", 0.0, 0.6667, 0.5525], ["C", 0.0, 0.1667, 0.5525], ["Si", 0.1667, 0.5, 0.5094], ["Si", 0.3333, 0.8333, 0.5094], ["Si", 0.1667, 1.0, 0.5094], ["Si", 0.3333, 0.3333, 0.5094], ["Si", 0.5, 0.6667, 0.5094], ["Si", 0.5, 0.1667, 0.5094], ["Si", 0.6667, 0.5, 0.5094], ["Si", 0.8333, 0.8333, 0.5094], ["Si", 0.6667, 1.0, 0.5094], ["Si", 0.8333, 0.3333, 0.5094], ["Si", 0.0, 0.6667, 0.5094], ["Si", 0.0, 0.1667, 0.5094], ["C", 0.1667, 0.6667, 0.4951], ["C", 0.3333, 0.0, 0.4951], ["C", 0.1667, 0.1667, 0.4951], ["C", 0.3333, 0.5, 0.4951], ["C", 0.5, 0.8333, 0.4951], ["C", 0.5, 0.3333, 0.4951], ["C", 0.6667, 0.6667, 0.4951], ["C", 0.8333, 0.0, 0.4951], ["C", 0.6667, 0.1667, 0.4951], ["C", 0.8333, 0.5, 0.4951], ["C", 0.0, 0.8333, 0.4951], ["C", 0.0, 0.3333, 0.4951], ["Si", 0.1667, 0.6667, 0.4521], ["Si", 0.3333, 0.0, 0.4521], ["Si", 0.1667, 0.1667, 0.4521], ["Si", 0.3333, 0.5, 0.4521], ["Si", 0.5, 0.8333, 0.4521], ["Si", 0.5, 0.3333, 0.4521], ["Si", 0.6667, 0.6667, 0.4521], ["Si", 0.8333, 0.0, 0.4521], ["Si", 0.6667, 0.1667, 0.4521], ["Si", 0.8333, 0.5, 0.4521], ["Si", 0.0, 0.8333, 0.4521], ["Si", 0.0, 0.3333, 0.4521], ["C", 1.0, 0.5, 0.4379], ["C", 0.1667, 0.8333, 0.4379], ["C", 0.0, 0.0, 0.4379], ["C", 0.1667, 0.3333, 0.4379], ["C", 0.3333, 0.6667, 0.4379], ["C", 0.3333, 0.1667, 0.4379], ["C", 0.5, 0.5, 0.4379], ["C", 0.6667, 0.8333, 0.4379], ["C", 0.5, 1.0, 0.4379], ["C", 0.6667, 0.3333, 0.4379], ["C", 0.8333, 0.6667, 0.4379], ["C", 0.8333, 0.1667, 0.4379], ["Si", 1.0, 0.5, 0.3947], ["Si", 0.1667, 0.8333, 0.3947], ["Si", 0.0, 0.0, 0.3947], ["Si", 0.1667, 0.3333, 0.3947], ["Si", 0.3333, 0.6667, 0.3947], ["Si", 0.3333, 0.1667, 0.3947], ["Si", 0.5, 0.5, 0.3947], ["Si", 0.6667, 0.8333, 0.3947], ["Si", 0.5, 1.0, 0.3947], ["Si", 0.6667, 0.3333, 0.3947], ["Si", 0.8333, 0.6667, 0.3947], ["Si", 0.8333, 0.1667, 0.3947], ["C", 0.1667, 0.6667, 0.3804], ["C", 0.3333, 0.0, 0.3804], ["C", 0.1667, 0.1667, 0.3804], ["C", 0.3333, 0.5, 0.3804], ["C", 0.5, 0.8333, 0.3804], ["C", 0.5, 0.3333, 0.3804], ["C", 0.6667, 0.6667, 0.3804], ["C", 0.8333, 0.0, 0.3804], ["C", 0.6667, 0.1667, 0.3804], ["C", 0.8333, 0.5, 0.3804], ["C", 0.0, 0.8333, 0.3804], ["C", 0.0, 0.3333, 0.3804], ["H", 0.1667, 0.6667, 0.356], ["H", 0.3333, 0.0, 0.356], ["H", 0.1667, 0.1667, 0.356], ["H", 0.3333, 0.5, 0.356], ["H", 0.5, 0.8333, 0.356], ["H", 0.5, 0.3333, 0.356], ["H", 0.6667, 0.6667, 0.356], ["H", 0.8333, 0.0, 0.356], ["H", 0.6667, 0.1667, 0.356], ["H", 0.8333, 0.5, 0.356], ["H", 0.0, 0.8333, 0.356], ["H", 0.0, 0.3333, 0.356], ["Si", 0.0042, 0.4988, 0.9997], ["Si", 0.1679, 0.833, 0.9997], ["Si", 0.0035, 0.0031, 0.0008], ["Si", 0.1735, 0.3356, 0.9984], ["Si", 0.335, 0.6686, 0.0001], ["Si", 0.3335, 0.1663, 0.0004], ["Si", 0.5062, 0.5014, 0.0006], ["Si", 0.6689, 0.8336, 0.9995], ["Si", 0.5014, 0.0038, 0.0007], ["Si", 0.6679, 0.3342, 0.9996], ["Si", 0.8387, 0.6731, 0.0001], ["Si", 0.8375, 0.1699, 0.9982], ["C", 0.1682, 0.6665, 0.0141], ["C", 0.334, 0.9998, 0.0143], ["C", 0.1697, 0.1687, 0.0143], ["C", 0.3388, 0.5033, 0.0138], ["C", 0.5019, 0.836, 0.0137], ["C", 0.5019, 0.3335, 0.0142], ["C", 0.67, 0.6687, 0.0147], ["C", 0.8346, 0.0017, 0.0138], ["C", 0.6699, 0.1694, 0.0138], ["C", 0.8364, 0.5014, 0.0128], ["C", 0.0047, 0.8367, 0.0148], ["C", 0.0038, 0.334, 0.0138], ["Si", 0.1667, 0.6663, 0.0572], ["Si", 0.333, 0.9996, 0.0573], ["Si", 0.1671, 0.1671, 0.0572], ["Si", 0.3341, 0.5004, 0.057], ["Si", 0.5004, 0.8337, 0.0571], ["Si", 0.5002, 0.3333, 0.0573], ["Si", 0.6673, 0.6674, 0.0574], ["Si", 0.8332, 0.0003, 0.0569], ["Si", 0.6676, 0.1674, 0.057], ["Si", 0.8337, 0.4999, 0.0568], ["Si", 0.0009, 0.8339, 0.0574], ["Si", 0.0004, 0.333, 0.0569], ["C", 0.1667, 0.5, 0.0716], ["C", 0.3333, 0.8333, 0.0716], ["C", 0.1667, 1.0, 0.0716], ["C", 0.3333, 0.3333, 0.0716], ["C", 0.5, 0.6667, 0.0716], ["C", 0.5, 0.1667, 0.0716], ["C", 0.6667, 0.5, 0.0716], ["C", 0.8333, 0.8333, 0.0716], ["C", 0.6667, 1.0, 0.0716], ["C", 0.8333, 0.3333, 0.0716], ["C", 0.0, 0.6667, 0.0716], ["C", 0.0, 0.1667, 0.0716], ["Si", 0.1667, 0.5, 0.1147], ["Si", 0.3333, 0.8333, 0.1147], ["Si", 0.1667, 1.0, 0.1147], ["Si", 0.3333, 0.3333, 0.1147], ["Si", 0.5, 0.6667, 0.1147], ["Si", 0.5, 0.1667, 0.1147], ["Si", 0.6667, 0.5, 0.1147], ["Si", 0.8333, 0.8333, 0.1147], ["Si", 0.6667, 1.0, 0.1147], ["Si", 0.8333, 0.3333, 0.1147], ["Si", 0.0, 0.6667, 0.1147], ["Si", 0.0, 0.1667, 0.1147], ["C", 0.1667, 0.6667, 0.129], ["C", 0.3333, 0.0, 0.129], ["C", 0.1667, 0.1667, 0.129], ["C", 0.3333, 0.5, 0.129], ["C", 0.5, 0.8333, 0.129], ["C", 0.5, 0.3333, 0.129], ["C", 0.6667, 0.6667, 0.129], ["C", 0.8333, 0.0, 0.129], ["C", 0.6667, 0.1667, 0.129], ["C", 0.8333, 0.5, 0.129], ["C", 0.0, 0.8333, 0.129], ["C", 0.0, 0.3333, 0.129], ["Si", 0.1667, 0.6667, 0.172], ["Si", 0.3333, 0.0, 0.172], ["Si", 0.1667, 0.1667, 0.172], ["Si", 0.3333, 0.5, 0.172], ["Si", 0.5, 0.8333, 0.172], ["Si", 0.5, 0.3333, 0.172], ["Si", 0.6667, 0.6667, 0.172], ["Si", 0.8333, 0.0, 0.172], ["Si", 0.6667, 0.1667, 0.172], ["Si", 0.8333, 0.5, 0.172], ["Si", 0.0, 0.8333, 0.172], ["Si", 0.0, 0.3333, 0.172], ["C", 1.0, 0.5, 0.1862], ["C", 0.1667, 0.8333, 0.1862], ["C", 0.0, 0.0, 0.1862], ["C", 0.1667, 0.3333, 0.1862], ["C", 0.3333, 0.6667, 0.1862], ["C", 0.3333, 0.1667, 0.1862], ["C", 0.5, 0.5, 0.1862], ["C", 0.6667, 0.8333, 0.1862], ["C", 0.5, 1.0, 0.1862], ["C", 0.6667, 0.3333, 0.1862], ["C", 0.8333, 0.6667, 0.1862], ["C", 0.8333, 0.1667, 0.1862], ["Si", 1.0, 0.5, 0.2294], ["Si", 0.1667, 0.8333, 0.2294], ["Si", 0.0, 0.0, 0.2294], ["Si", 0.1667, 0.3333, 0.2294], ["Si", 0.3333, 0.6667, 0.2294], ["Si", 0.3333, 0.1667, 0.2294], ["Si", 0.5, 0.5, 0.2294], ["Si", 0.6667, 0.8333, 0.2294], ["Si", 0.5, 1.0, 0.2294], ["Si", 0.6667, 0.3333, 0.2294], ["Si", 0.8333, 0.6667, 0.2294], ["Si", 0.8333, 0.1667, 0.2294], ["C", 0.1667, 0.6667, 0.2437], ["C", 0.3333, 0.0, 0.2437], ["C", 0.1667, 0.1667, 0.2437], ["C", 0.3333, 0.5, 0.2437], ["C", 0.5, 0.8333, 0.2437], ["C", 0.5, 0.3333, 0.2437], ["C", 0.6667, 0.6667, 0.2437], ["C", 0.8333, 0.0, 0.2437], ["C", 0.6667, 0.1667, 0.2437], ["C", 0.8333, 0.5, 0.2437], ["C", 0.0, 0.8333, 0.2437], ["C", 0.0, 0.3333, 0.2437], ["H", 0.1667, 0.6667, 0.2681], ["H", 0.3333, 0.0, 0.2681], ["H", 0.1667, 0.1667, 0.2681], ["H", 0.3333, 0.5, 0.2681], ["H", 0.5, 0.8333, 0.2681], ["H", 0.5, 0.3333, 0.2681], ["H", 0.6667, 0.6667, 0.2681], ["H", 0.8333, 0.0, 0.2681], ["H", 0.6667, 0.1667, 0.2681], ["H", 0.8333, 0.5, 0.2681], ["H", 0.0, 0.8333, 0.2681], ["H", 0.0, 0.3333, 0.2681], ["O", 0.1901, 0.0045, 0.7191], ["Hf", 0.7375, 0.9932, 0.8114], ["O", 0.8625, 0.9841, 0.775], ["O", 0.6588, 0.3343, 0.961], ["O", 0.176, 0.1109, 0.7782], ["N", 0.6378, 0.8187, 0.6648], ["Hf", 0.9535, 0.0582, 0.8722], ["O", 0.5444, 0.843, 0.7889], ["O", 0.9252, 0.5856, 0.9106], ["N", 0.8379, 0.1742, 0.9586], ["Hf", 0.1501, 0.2283, 0.8131], ["O", 0.8394, 0.6685, 0.6612], ["N", 0.4859, 0.507, 0.6662], ["Hf", 0.343, 0.7578, 0.811], ["O", 0.4093, 0.4963, 0.8965], ["O", 0.3507, 0.3969, 0.7889], ["N", 0.7003, 0.4855, 0.7238], ["O", 0.0847, 0.7277, 0.7121], ["O", 0.7048, 0.604, 0.7891], ["Hf", 0.3629, 0.1502, 0.7522], ["Hf", 0.0066, 0.3478, 0.6872], ["O", 0.1145, 0.6734, 0.8085], ["Hf", 0.0329, 0.3247, 0.9355], ["Hf", 0.5153, 0.9473, 0.7485], ["Hf", 0.869, 0.1568, 0.7482], ["N", 0.9868, 0.4972, 0.6641], ["O", 0.3077, 0.3529, 0.8453], ["Hf", 0.8674, 0.8583, 0.935], ["O", 0.1637, 0.5281, 0.9086], ["O", 0.166, 0.8193, 0.9625], ["O", 0.9648, 0.5298, 0.7571], ["O", 0.8379, 0.4462, 0.8061], ["N", 0.002, 0.122, 0.718], ["Hf", 0.0067, 0.957, 0.7485], ["N", 0.3643, 0.7993, 0.7201], ["N", 0.8351, 0.8118, 0.721], ["O", 0.1894, 0.4621, 0.712], ["O", 0.3385, 0.6722, 0.9619], ["Hf", 0.7419, 0.5224, 0.9321], ["O", 0.9984, 0.9998, 0.9636], ["O", 0.0699, 0.2602, 0.8903], ["N", 0.3568, 0.9498, 0.7763], ["O", 0.3417, 0.1621, 0.9633], ["Hf", 0.4428, 0.8967, 0.8759], ["Hf", 0.1641, 0.7262, 0.7533], ["O", 0.9373, 0.1386, 0.8291], ["Hf", 0.3008, 0.9162, 0.6933], ["O", 0.2443, 0.8243, 0.897], ["Hf", 0.4735, 0.6336, 0.9378], ["Hf", 0.9195, 0.6674, 0.8085], ["O", 0.0135, 0.7964, 0.7718], ["O", 0.5599, 0.0636, 0.9054], ["O", 0.6982, 0.0007, 0.7201], ["Hf", 0.6618, 0.1609, 0.6885], ["Hf", 0.0388, 0.4599, 0.7959], ["O", 0.5229, 0.5093, 0.9626], ["Hf", 0.5228, 0.3726, 0.6917], ["Hf", 0.6714, 0.0056, 0.9366], ["N", 0.3992, 0.6903, 0.8511], ["Hf", 0.2846, 0.4556, 0.7492], ["N", 0.3453, 0.2993, 0.7227], ["Hf", 0.8239, 0.9533, 0.6883], ["Hf", 0.182, 0.1719, 0.692], ["O", 0.3159, 0.6635, 0.6593], ["Hf", 0.2349, 0.4767, 0.8708], ["Hf", 0.4749, 0.1637, 0.9335], ["O", 0.3363, 0.1692, 0.6629], ["O", 0.0152, 0.4957, 0.9613], ["O", 0.7506, 0.872, 0.8481], ["N", 0.8406, 0.3032, 0.7202], ["O", 0.5242, 0.7943, 0.9046], ["O", 0.4847, 0.9971, 0.6622], ["O", 0.0659, 0.3046, 0.7727], ["N", 0.7125, 0.1465, 0.7794], ["N", 0.6607, 0.8278, 0.9593], ["Hf", 0.6865, 0.6477, 0.7443], ["O", 0.1303, 0.0767, 0.8454], ["O", 0.9833, 0.7695, 0.846], ["Hf", 0.526, 0.424, 0.8098], ["O", 0.6896, 0.6686, 0.91], ["O", 0.1176, 0.4161, 0.8321], ["N", 0.8432, 0.6869, 0.9615], ["O", 0.1706, 0.8413, 0.6585], ["Hf", 0.5003, 0.0994, 0.8131], ["Hf", 0.598, 0.6972, 0.8705], ["N", 0.8331, 0.1526, 0.6651], ["N", 0.5378, 0.2786, 0.7801], ["O", 0.6116, 0.0331, 0.8407], ["O", 0.1534, 0.3079, 0.6614], ["O", 0.4911, 0.6115, 0.7324], ["N", 0.3325, 0.9281, 0.8394], ["O", 0.5986, 0.531, 0.8503], ["O", 0.0084, 0.9274, 0.8971], ["O", 0.8142, 0.9993, 0.9071], ["O", 0.0043, 0.0014, 0.6617], ["Hf", 0.4567, 0.6718, 0.6877], ["O", 0.4942, 0.2543, 0.8389], ["Hf", 0.7442, 0.3603, 0.7588], ["Hf", 0.1615, 0.9233, 0.867], ["Hf", 0.1164, 0.6708, 0.9303], ["N", 0.4943, 0.1124, 0.7206], ["N", 0.2485, 0.6025, 0.7741], ["O", 0.509, 0.0191, 0.9626], ["O", 0.3298, 0.1233, 0.8955], ["Hf", 0.4306, 0.3186, 0.8767], ["Hf", 0.8963, 0.5826, 0.6932], ["N", 0.6597, 0.3282, 0.6656], ["O", 0.5775, 0.3526, 0.908], ["N", 0.1839, 0.3431, 0.96]]}, "definitions": "The barrier for holes is the channel's valence edge less the insulator's, and that for electrons is the insulator's conduction edge less the channel's. By our own rule, the glass's valence edge passes over one filled level for every 20 anions, which in oxides usually puts it 0.2 to 0.7 eV under the highest, and with nitrogen can put it further. Its conduction edge passes over up to as many empty levels that are spread over fewer than ten atoms.", "run_times": ["r²SCAN and HSE06 on the channel's crystal (8 atoms): 8 s on 16 vCPUs (Intel Xeon).", "melt, quench and vibrations of the glass with PET-MAD, 6 runs (104 atoms): 945 to 2,884 s each on 4 vCPUs (AMD EPYC, Intel Xeon).", "r²SCAN relaxation of the glass in the DFT code, 6 runs (104 atoms): 218 to 362 s each on 16 vCPUs (AMD EPYC, Intel Xeon).", "levels of the glass in the DFT code, once with HSE06 and twice with dielectric-dependent PBE0, 6 runs (104 atoms): 527 to 971 s each on 16 vCPUs (AMD EPYC, Intel Xeon).", "melt and quench of the insulator on the channel with PET-MAD, 10 runs (277 atoms): 657 to 1,620 s each on 16 vCPUs (AMD EPYC, Intel Xeon).", "r²SCAN relaxation of the stack in the DFT code, 10 runs (373 atoms): 252 to 827 s each on 16 vCPUs (AMD EPYC, Intel Xeon)."]}